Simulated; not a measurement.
{"formula": "PbTi3O7", "space_group": "P2_1/m", "property": "Seebeck coefficient against doping and temperature", "of": {"carriers": "holes"}, "method": {"name": "Boltzmann equation at a constant relaxation time, on r²SCAN's bands with spin–orbit coupling", "program": "The DFT code and BoltzTraP2 26.3.1", "known_error": "In our only tests with gaps over 1 eV in r²SCAN, on three oxides and TiCoSb, whose gaps reach 2.2 eV, it fell short of all 14 measured coefficients, typically by a third. Our checks add no k-points between the lines that a note describes, so a value can occasionally be off by several times what they show, above all where many bands cross near an edge, as in a supercell."}, "notes": ["Each mass is that of one parabolic band with as many holes and the same conductivity or Seebeck coefficient.", "While one sign of carrier conducts, the coefficient depends on how the relaxation time changes with energy, and not on its length. The second set of values has scattering in proportion to the density of states, which in doped crystals missed measurements by more, nearly always falling short, and sometimes had the wrong sign.", "The highest power factor is sought among the dopings of 10¹⁷ to 10²¹ per cm³ that give the coefficient the carriers' own sign, and leave the Fermi level within 0.5 eV of the gap.", "Doping only moves the Fermi level in the static crystal's bands, which is crude at 10²¹ per cm³. Phonon drag and polarons are left out, and whether the crystal can be so doped or so heated isn't calculated.", "The remaining notes are on the crystal's structure and ground state.", "The gap in r²SCAN is typically 20 to 30% too narrow, by our tests."], "caution": "Some of these results are doubtful; see the notes after them.", "values": {"net_doping_per_cm3": [1e+18, 1e+19, 1e+20, 1e+21], "seebeck_coefficient_microvolt_per_K": {"300 K": [644, 446, 249, 70], "600 K": [706, 508, 309, 115], "900 K": [738, 540, 341, 143]}, "seebeck_coefficient_with_scattering_by_density_of_states_microvolt_per_K": {"300 K": [635, 437, 241, 61], "600 K": [693, 494, 296, 98], "900 K": [720, 522, 323, 122]}, "seebeck_coefficient_by_axis_microvolt_per_K": {"best conducting": {"300 K": [641, 443, 247, 70], "600 K": [707, 509, 311, 119], "900 K": [742, 544, 346, 150]}, "second": {"300 K": [649, 450, 252, 69], "600 K": [704, 505, 306, 108], "900 K": [728, 530, 331, 127]}, "third": {"300 K": [null, null, null, null], "600 K": [null, null, null, 305], "900 K": [920, 721, 523, 318]}}, "conductivity_over_relaxation_time_1e18_per_ohm_m_s": {"300 K": [0.015, 0.15, 1.5, 14], "600 K": [0.014, 0.14, 1.4, 13], "900 K": [0.012, 0.12, 1.2, 11]}, "conductivity_over_relaxation_time_by_axis_1e18_per_ohm_m_s": {"best conducting": {"300 K": [0.029, 0.28, 2.8, 26], "600 K": [0.026, 0.26, 2.6, 24], "900 K": [0.024, 0.24, 2.3, 22]}, "second": {"300 K": [0.016, 0.16, 1.6, 15], "600 K": [0.015, 0.15, 1.5, 14], "900 K": [0.013, 0.13, 1.3, 12]}, "third": {"300 K": [null, null, null, null], "600 K": [null, null, null, 0.11], "900 K": [0.00015, 0.0015, 0.015, 0.21]}}, "fermi_level_below_the_valence_band_top_eV": {"300 K": [-0.14, -0.08, -0.02, 0.1], "600 K": [-0.32, -0.2, -0.08, 0.09], "900 K": [-0.52, -0.34, -0.16, 0.06]}, "conductivity_mass_in_electron_masses": {"300 K": [1.9, 1.9, 1.9, 2.1], "600 K": [2.0, 2.0, 2.1, 2.2], "900 K": [2.3, 2.3, 2.3, 2.5]}, "seebeck_mass_in_electron_masses": {"300 K": [3.2, 3.2, 3.1, 2.4], "600 K": [2.6, 2.6, 2.5, 2.1], "900 K": [2.2, 2.2, 2.2, 1.9]}, "highest_power_factor_over_relaxation_time_1e10_W_per_m_K2_s": {"300 K": 11, "600 K": 20, "900 K": 24}, "doping_at_that_power_factor_per_cm3": {"300 K": 3e+20, "600 K": 5e+20, "900 K": 6e+20}, "seebeck_coefficient_at_that_power_factor_microvolt_per_K": {"300 K": 169, "600 K": 175, "900 K": 182}, "gap_of_these_bands_eV": 2.37}, "structure": {"cell": {"a": 6.607, "b": 3.805, "c": 10.757, "beta": 98.2}, "sites": [["Pb", "2e", 0.0042, 0.25, 0.1503], ["Ti", "2e", 0.2538, 0.25, 0.6553], ["Ti", "2e", 0.5517, 0.25, 0.8986], ["Ti", "2e", 0.6942, 0.25, 0.5653], ["O", "2e", 0.2504, 0.25, 0.8237], ["O", "2e", 0.3556, 0.25, 0.4787], ["O", "2e", 0.4741, 0.25, 0.0732], ["O", "2e", 0.566, 0.25, 0.7143], ["O", "2e", 0.7443, 0.25, 0.383], ["O", "2e", 0.8324, 0.25, 0.9443], ["O", "2e", 0.9553, 0.25, 0.629]], "relaxed_in": "r²SCAN", "starting_structure": "a calculated one from the Materials Project"}, "ground_state": {"method": "r²SCAN", "program": "dft", "energy_above_hull_meV_per_atom": 0, "magnetic_order": "none"}, "notes_on_the_results": {"notes": ["The bands have a gap of 2.37 eV, against a gap of 2.36 eV without spin–orbit coupling.", "Within 0.3 eV of their top, the valence bands have maxima at a point near k = (0.5, 0.46, −0.5) (2 valleys). Here k is in the reciprocal axes of the conventional cell. Valleys with a barrier of under 15 meV between them count as one. Where two bands cross, the interpolation can make the crossing look like a valley.", "The sums count the calculated bands' states within 1.2 eV of the band edges, with BoltzTraP2's limit on the Fermi function's argument (fd._FD_XMAX) set to 60. For the second set, our script finds the mean squared velocity at each energy in bins of 0.005 meV, on up to eight randomly shifted k-meshes.", "BoltzTraP2 interpolated the bands from 409 k-points that symmetry leaves distinct, and misses further points near the edges by about 1 meV. The crystal's lattice planes lie up to 10.6 Å apart, so each k-point near a band edge was put on a line of 12 across the zone, at right angles to those planes. As a check, the sums were repeated with lines of half as many, and with a Fourier series that is smoother from one line to the next, each time with other random shifts. That changes the given tables of Seebeck coefficients and conductivities by 5% or less, with a coefficient's size taken as at least 86 μV/K and at most 500. Any that it changes by over 5%, or doesn't give, is null, as is an axis's coefficient wherever its conductivity is. So is any mass or power factor that rests on one, or itself changes by over 10%, or whose best doping isn't settled.", "The values without an axis are for grains of all orientations side by side. In so low a symmetry the axes are the conductivity's principal ones, which are found anew at each doping and temperature. It can conduct under 5% as well along the third as it does at best, so the coefficient there is of little use."]}, "run_times": {"this_property": ["r²SCAN+SOC single point with band energies, 5 runs (22 atoms, 36 k-points): from 1.9 min (bands at 48 k-points) to 4.6 min (bands at 102 k-points) on 16 vCPUs, summing to 18 min.", "BoltzTraP2, band interpolation and Boltzmann transport, 3 runs (22 atoms, 18 bands): from 18 s (409 irreducible k-points) to 25 s (247 irreducible k-points) on 4 vCPUs (AMD EPYC), summing to 64 s.", "BoltzTraP2, band interpolation and search for valleys (22 atoms, 18 bands, 212 irreducible k-points): 3 s on 4 vCPUs (AMD EPYC).", "Together these used 4.8 vCPU-hours."]}}